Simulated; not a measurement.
{"property": "core-level binding energies and their shifts (XPS)", "molecule": "SiH2Br2", "molecule_name": "dibromosilane", "structure_from": "One conformer of a single free molecule, which r²SCAN+rVV10 in our DFT code relaxed from the learned potential OrbMol's. Some such vapours are largely dimers, and some of these compounds may never have been made.", "series": ["Core levels of the disubstituted silanes, SiH2X2, as free molecules, changing the group X"], "definition": "A binding energy is the energy that takes one electron out of that atom's core shell, with the other electrons relaxed and the nuclei held, as in the main line of an X-ray photoelectron spectrum (XPS). It counts from the vacuum level. A shift is this line less the other, so that a positive one is a higher binding energy. Its initial-state part is the change in the depth of the shell's Kohn–Sham level without a hole, and its final-state part is the rest, which is negative where the hole is better screened. Satellites, multiplets and vibrations are left out.", "method": "Plane-wave PAW DFT in VASP 6.6.1, in r²SCAN, HSE06, RPBE and PBEsol, all on that one structure, with a cutoff of 450 eV, real-space projectors, Gaussian smearing of 0.05 eV and a cube 14 Å wide, with the Coulomb kernel cut off. The PAW files are Si_GW, H and Br_GW. Each energy is the difference of two self-consistent total energies, with and without the hole (ΔSCF). The hole is spherical and has no spin, and the rest of the core is frozen. The runs have no spin. The electron leaves the molecule. With a hole the bands' fillings are held, with few or no empty bands, so VASP's warnings of too few bands and of their order are expected. The energy is minimised until a step gains under 3 meV, or for at most 40 steps (twice, if those still gain over 30), in PBEsol from the ground state's orbitals, and then in each other functional from the last one's. That aims at the state which grows out of the ground state, though where the hole pulls an empty level down, electrons can drift into it. Charges are Bader's, from critic2, and count the hole's own. They're only a rough guide to a shift, since a hole makes its atom's basin swell, and the border between two atoms of one element moves easily.", "scale": "The calculation gives only differences, so each functional is made to match one measured line of each element, which no shift depends on: Si 2p3/2 at 107.1 eV in SiH4 gas (our estimate from the 107.3 eV that Ozaki et al., 2016 give for Si 2p, which we take for the doublet's centre); Br 3d5/2 at 77.36 eV in HBr gas (as given by Beach, 1985).", "known_errors": "Our lab check was on free molecules. r²SCAN missed 90 measured shifts between two gases or two atoms of one by 0.14 eV on average, or 7% of their mean size (HSE06 by 0.16 eV, RPBE by 0.21 eV and PBEsol by 0.17 eV), and by 0.8 at most, and had the right sign in 86 of the 86 of 0.2 eV or more. That met our own marks. On the molecules by which we chose the PAW files, r²SCAN's shifts differed on average from those of all-electron PySCF, whose whole core relaxes, by 0.18 eV for Si (7%; 6 molecules; 0.11 eV in the final-state part alone) and 0.08 eV for Br (3%; 4 molecules; 0.01 eV in the final-state part alone). A line also depends on its structure: bonds 0.02 Å shorter moved one molecule's Hf 4f by 0.22 eV.", "second_code": "PySCF repeated the shifts on the same structures, also with a spherical hole that has no spin, but always in the line's own shell, and with the whole core relaxed. Its r²SCAN has all electrons, scalar relativity (X2C), and Dyall's triple-zeta basis, with its core functions on the hole's atom. That missed 84 of our check's measured shifts by 0.14 eV on average, or 7%, where VASP's r²SCAN missed them by 0.13.", "lines": [{"line": "Si 2p3/2", "atom": "Si1", "which_is": "Si bonded to 2 H and 2 Br", "atoms_like_it_with_itself": 1, "bond_lengths_ang": {"H": [1.47, 1.47], "Br": [2.2, 2.2]}, "binding_energy_eV": {"r²SCAN": 108.54, "HSE06": 108.58, "RPBE": 108.35, "PBEsol": 108.44}, "shifts": [{"from": "free SiH4's Si bonded to 4 H", "eV": {"r²SCAN": 1.44, "HSE06": 1.48, "RPBE": 1.25, "PBEsol": 1.34}, "initial-state_part_in_r²SCAN_eV": 2.08, "final-state_part_in_r²SCAN_eV": -0.64}], "that_shift_in_PySCF": {"eV": {"r²SCAN": 1.32}}, "in_r²SCAN": {"bader_charge_without_and_with_the_hole_e": [2.62, 1.55]}}, {"line": "Br 3d5/2", "atom": "Br2", "which_is": "Br bonded to Si", "atoms_like_it_with_itself": 2, "bond_lengths_ang": {"Si": [2.2]}, "binding_energy_eV": {"r²SCAN": 76.46, "HSE06": 76.45, "RPBE": 76.41, "PBEsol": 76.46}, "shifts": [{"from": "free HBr's Br bonded to H", "eV": {"r²SCAN": -0.9, "HSE06": -0.91, "RPBE": -0.95, "PBEsol": -0.9}, "initial-state_part_in_r²SCAN_eV": -0.04, "final-state_part_in_r²SCAN_eV": -0.86}], "that_shift_in_PySCF": {"eV": {"r²SCAN": -0.87}}, "in_r²SCAN": {"bader_charge_without_and_with_the_hole_e": [-0.69, 0.09]}}], "agreement_of_the_functionals": {"shifts_whose_sign_they_agree_on": 2, "shifts_whose_sign_they_disagree_on": 0, "their_mean_span": "0.14 eV, or 12% of the shifts' mean size"}, "structure": {"about": "In Å. The atoms with lines are numbered.", "atoms": ["Si1 0.00 0.00 0.00", "Br2 -0.66 -1.86 -0.99", "H -0.04 1.09 -0.99", "H -0.88 0.25 1.15", "Br 2.07 -0.20 0.73"]}, "run_times": ["a molecule's ground state and core hole in PySCF, in r²SCAN, 2 runs (5 atoms): 35 to 47 s each on 16 vCPUs (AMD EPYC)."]}